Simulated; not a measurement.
{"formula": "Er2YbSe4", "space_group": "Pnma", "property": "electric field gradients and quadrupole couplings", "method": {"name": "r²SCAN+rVV10", "program": "our DFT code", "known_error": "In our tests on 74 crystals, 83 quadrupole couplings of various elements lay typically 10% from the measured ones, and within 25% four times in five, though small ones can be far off."}, "notes": ["The gradients are for atoms at rest. Vzz is the tensor's principal value of largest size. A site's number counts its element's sites in the structure's order.", "Spin–orbit coupling is left out, which can move the gradients at and beside Yb. In our tests it moved some heavy elements' by next to nothing, and Bi's in Bi₂Se₃ by over half.", "In our tests on five metals of lanthanides with 4f in the core, each relaxed in both codes, our DFT code's and VASP's gradients at atoms other than the lanthanide and Pt differed by up to a quarter, and small ones and their asymmetries by more.", "The remaining notes are on the crystal's structure and ground state.", "Er is calculated as trivalent, with its 4f electrons held in the core, so their moment and levels are left out. Its PAW file is pslibrary's, regenerated with an added f projector that was set by agreement with VASP.", "r²SCAN binds trivalent Yb too weakly, by about 0.6 eV for each Yb atom beyond its usual error, and divalent YbCl₂ by 0.4, in our tests against measurement.", "The ground state's values with spin–orbit coupling are our DFT code's without it, plus the changes that VASP finds in r²SCAN, since our DFT code can't add it with our PAW files that hold 4f electrons in the core."], "caution": "The crystal's structure or ground state is in some doubt; see the notes after the results.", "structure": {"cell": {"a": 13.262, "b": 3.974, "c": 13.492}, "sites": [["Er", "4c", 0.1078, 0.25, 0.0795], ["Er", "4c", 0.1479, 0.25, 0.6996], ["Yb", "4c", 0.3691, 0.25, 0.9148], ["Se", "4c", 0.0345, 0.25, 0.879], ["Se", "4c", 0.2144, 0.25, 0.2626], ["Se", "4c", 0.2557, 0.25, 0.5202], ["Se", "4c", 0.4714, 0.25, 0.1141]], "relaxed_in": "r²SCAN+rVV10", "starting_structure": "a calculated one from the Materials Project"}, "values": {"sites": {"Er1": {"Vzz_1e21_V_per_m2": null}, "Er2": {"Vzz_1e21_V_per_m2": null}, "Yb": {"Vzz_1e21_V_per_m2": null}, "Se1": {"Vzz_1e21_V_per_m2": -3.96, "asymmetry": 0.36, "Vzz_axis": "along b"}, "Se2": {"Vzz_1e21_V_per_m2": -2.07, "asymmetry": 0.73, "Vzz_axis": "at 60° to its shortest bond (to Er)"}, "Se3": {"Vzz_1e21_V_per_m2": -3.64, "asymmetry": 0.07, "Vzz_axis": "towards a neighbouring Er"}, "Se4": {"Vzz_1e21_V_per_m2": -2.91, "asymmetry": 0.32, "Vzz_axis": "towards a neighbouring Yb"}}}, "ground_state": {"method": "r²SCAN+rVV10", "program": "our DFT code", "energy_above_hull_meV_per_atom": 0, "magnetic_order_without_the_4f_moments_of_Er": "none"}, "notes_on_the_results": {"notes": ["In 10²¹ V/m², Vzz comes out as +4.56 (asymmetry 0.32) at Er1 and +2.28 (asymmetry 0.21) at Er2. That isn't given as a value, since the 4f electrons are frozen as a round shell, which leaves out their own gradient.", "In 10²¹ V/m², Vzz comes out as −3.67 (asymmetry 0.73) at Yb. That isn't given as a value, since the f shell may be partly filled, and this calculation can't be relied on for which of its orbitals are filled.", "By Löwdin's projections, Se1's p orbital along the axis of Vzz holds 1.60 electrons, and the two across it 1.57 each on average; Se3's p orbital along the axis of Vzz holds 1.57 electrons, and the two across it 1.56 each on average; Se4's p orbital along the axis of Vzz holds 1.59 electrons, and the two across it 1.55 each on average. These counts move charge from anions to cations, so they compare only between sites with like neighbours, and to about 0.03 electron. In our tests an imbalance of under 0.2 electron followed the gradient poorly.", "The remaining notes are on the crystal's structure and ground state.", "r²SCAN puts ytterbium's filled 4f states too high, which often closes a gap. In that functional the crystal's electrons nearly fill whole bands, so the real one may well be a semiconductor.", "Spin–orbit coupling takes the ground state's density of states at the Fermi level from 0.36 to 0.68 per eV per atom. So large a change may come from a sharp peak, and is then unreliable."]}, "run_times": {"this_property": ["Our DFT code, r²SCAN+rVV10 single point with electric field gradients, 2 runs (28 atoms): 90 s (108 k-points) and 2.4 min (144 k-points) on 16 vCPUs (AMD EPYC).", "Our DFT code, r²SCAN+rVV10 single point (28 atoms, 126 k-points): 3.0 min on 16 vCPUs (AMD EPYC).", "Together these used 1.8 vCPU-hours."]}}